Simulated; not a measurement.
{"formula": "LiCaBi", "space_group": "Pnma", "property": "band gap under pressure", "method": {"name": "r²SCAN+rVV10, from cells of slightly less and more volume with the shape and atoms relaxed, at 0 K", "program": "dft", "known_error": "In our tests of r²SCAN on nine mostly stiff crystals without moments, the gap's dE/d ln V was on average 1.0 eV from the measured one and its dE/dP 7 meV per GPa, though a soft crystal's error per GPa can be many times that."}, "notes": ["The remaining notes are on the crystal's structure and ground state.", "The ground state's two gaps alone don't show whether spin–orbit coupling has inverted the bands.", "Without spin–orbit coupling, the gap in r²SCAN+rVV10 of a compound of Pb, Bi or Po can be far wider than the real one, as it is in PbTe and Bi₂Te₃.", "With spin–orbit coupling a gap in r²SCAN+rVV10 is usually too narrow, unless the bands are inverted, so it needn't be nearer the real one than the gap without."], "caution": "Some of these results are doubtful; see the notes after them.", "structure": {"cell": {"a": 7.752, "b": 4.698, "c": 8.441}, "sites": [["Li", "4c", 0.1513, 0.25, 0.072], ["Ca", "4c", 0.0105, 0.25, 0.7026], ["Bi", "4c", 0.2679, 0.25, 0.4001]], "relaxed_in": "r²SCAN+rVV10", "starting_structure": "a calculated one from the Materials Project"}, "values": {"gap_slope_with_pressure_meV_per_GPa": null, "gap_slope_with_log_volume_eV": null, "least_direct_gap_slope_with_log_volume_eV": 3.18, "hydrostatic_bulk_modulus_GPa": 34.2}, "ground_state": {"method": "r²SCAN+rVV10", "program": "dft", "energy_above_hull_meV_per_atom": 0, "band_gap_eV": 0.86, "band_gap_with_spin_orbit_eV": 0.35, "magnetic_order": "none"}, "notes_on_the_results": {"notes": ["With 2% less and more volume (steps of 0.02 in ln V), and the shape and atoms relaxed, the pressure changes by +0.72 and −0.65 GPa, which is a bulk modulus of 34.2 GPa. Each 1% of volume changes a by 0.33%, b by 0.15% and c by 0.52%.", "The r²SCAN+rVV10 gap changes by −63 meV when squeezed and by +55 meV when stretched. Those make no single slope, as the bottom of the conduction bands moves to another k-point when stretched. The squeezed side alone gives a dE/d ln V of 3.17 eV and the stretched side 2.74, and neither counts as a result.", "The least direct gap changes by −63 meV when squeezed and by +64 meV when stretched, so its dE/d ln V is 3.18 eV and its dE/dP is −93.0 meV per GPa.", "Spin–orbit coupling more than halves the gap in r²SCAN+rVV10, so these values, which leave it out, may be far off."]}, "run_times": {"this_property": ["r²SCAN+rVV10 relaxation in a fixed cell, 6 runs (12 atoms, 128 k-points): from 10 s (2 steps) to 14 s (4 steps) on 16 vCPUs (AMD EPYC), summing to 71 s.", "r²SCAN+rVV10 single point with band energies, 3 runs (12 atoms, bands at 39 k-points): from 8 s to 10 s (both of those: 90 k-points) on 16 vCPUs (AMD EPYC), summing to 26 s.", "Together these used 26 vCPU-minutes."]}}